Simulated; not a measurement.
{"formula": "Li3Mn(HPO4)(PO4)", "space_group": "P2_1", "property": "relaxed structure and formation energy", "method": {"name": "r²SCAN+U (U = 1.7 eV on Mn)", "program": "dft", "known_error": "On oxides and halides with a U in our tests, it missed measured formation enthalpies by 0.03 eV per atom and volumes by 1% on average. Its competing phases and elements may have used any of our builds. Put on one zero, their energies agreed within 0.13 meV per atom in nine of ten, but about one magnetic run in fifty ended in another state."}, "notes": ["A learned potential took the relaxation's first steps, and DFT finished it. No distortion of lower symmetry was looked for, except any that an order of spins or orbitals brings, so the crystal may be unstable against one.", "The hull is built from a list of measured and predicted phases of these elements, in the same method. Most of those were relaxed by a learned potential and then loosely by DFT, which in a few left the potential's cell as it was.", "The energies of the metals with a U, and of O₂, F₂ and Cl₂, each have a shift that is fitted to measured formation enthalpies.", "A label such as Li1 counts that element's sites, in the structure's order.", "The formation energy is relative to bcc Li, Mn's fitted energy, H₂ molecules, black P (measured enthalpies usually start from red P or else from white P, which lies higher) and O₂'s fitted energy.", "In our tests on oxides of divalent Mn or Ni, the gap in r²SCAN with a U was mostly too narrow, by up to 1.8 eV.", "r²SCAN+U can choose the wrong magnetic order, or give one to a crystal that really has none."], "values": {"formation_energy_eV_per_atom": -2.399, "energy_above_hull_meV_per_atom": 34, "band_gap_eV": 4.95, "gap_is_direct": false, "least_direct_gap_eV": 5.05, "density_g_per_cm3": 2.92, "volume_Å3_per_atom": 10.12, "magnetic_order": "antiferromagnetic", "kind_of_order_is_decided_in_this_method": true, "net_moment_μB_per_formula_unit": 0.0, "dimensions_of_bonding": 3, "is_polar": true, "nearest_neighbours_Å": {"H–O": 1.04, "P–O": 1.52, "Li–O": 1.93, "Mn–O": 2.13}, "neighbours": {"Li1": "5 O (4 at 1.95 to 2.06 and 1 at 2.50 Å) [2 more O at 2.84 to 2.87 Å]", "Li2": "6 O (5 at 1.98 to 2.17 and 1 at 2.66 Å) and 1 Li at 2.66 Å", "Li3": "4 O at 1.93 to 2.04 Å [LiO₄, with angles of 96 to 126°; 1 more O at 2.74 Å]", "Mn": "6 O at 2.13 to 2.25 Å [MnO₆ octahedron, angles 76 to 103°]", "H": "1 O at 1.04 Å, facing 1 O at 1.45 Å (O–H···O 164°)", "P1 and P2": "4 O at 1.52 to 1.60 Å", "O1": "1 H at 1.45 Å (bonded to another atom), 1 P at 1.55 Å and 2 Li at 1.98 and 2.07 Å", "O2, O4, O5 and O7": "1 P at 1.53 to 1.55 Å, 2 Li at 1.95 to 2.17 Å and 1 Mn at 2.19 to 2.25 Å", "O3 and O6": "1 P at 1.52 to 1.53 Å, 1 Li at 1.93 to 1.98 Å and 1 Mn at 2.13 to 2.19 Å", "O8": "1 H at 1.04 Å, 1 P at 1.60 Å and 3 Li (1 at 2.04, 1 at 2.50 and 1 at 2.66 Å)"}, "shortest_distances_of_other_pairs_Å": {"Li–P": 2.64, "Li–Mn": 2.88}, "lowest_mixture_of_other_formulas": [{"formula": "LiMnPO4", "space_group": "Pnma", "share_of_atoms": 0.467, "formation_energy_eV_per_atom": -2.533, "structure_is_from": "the Materials Project"}, {"formula": "Li3PO4", "space_group": "Pmn2_1", "share_of_atoms": 0.267, "formation_energy_eV_per_atom": -2.662, "structure_is_from": "the Materials Project"}, {"formula": "LiH2PO4", "space_group": "Pna2_1", "share_of_atoms": 0.267, "formation_energy_eV_per_atom": -2.031, "structure_is_from": "the Materials Project"}], "energy_above_that_mixture_meV_per_atom": 34}, "structure": {"cell": {"a": 4.985, "b": 8.357, "c": 7.514, "beta": 104.05}, "sites": [["Li", "2a", 0.0653, 0, 0.3058], ["Li", "2a", 0.137, 0.1553, 0.6223], ["Li", "2a", 0.3935, 0.4812, 0.9733], ["Mn", "2a", 0.2355, 0.8084, 0.7366], ["H", "2a", 0.3204, 0.8278, 0.2242], ["P", "2a", 0.1231, 0.1808, 0.9696], ["P", "2a", 0.3774, 0.4463, 0.5384], ["O", "2a", 0.0312, 0.7832, 0.1951], ["O", "2a", 0.0767, 0.6305, 0.9115], ["O", "2a", 0.1843, 0.3167, 0.4399], ["O", "2a", 0.2102, 0.5957, 0.5582], ["O", "2a", 0.2344, 0.0337, 0.8853], ["O", "2a", 0.3645, 0.2767, 0.0862], ["O", "2a", 0.3691, 0.9746, 0.538], ["O", "2a", 0.4944, 0.3904, 0.7466]], "relaxed_in": "r²SCAN+U (U = 1.7 eV on Mn)", "before_relaxation": {"source": "a calculated one from the Alexandria database", "space_group": "P2_1", "cell": {"a": 5.026, "b": 8.486, "c": 7.637, "beta": 104.04}, "sites": [["Li", "2a", 0.0669, 0, 0.3065], ["Li", "2a", 0.1377, 0.1557, 0.6232], ["Li", "2a", 0.3936, 0.4809, 0.9695], ["Mn", "2a", 0.2369, 0.8091, 0.7372], ["H", "2a", 0.3146, 0.8258, 0.226], ["P", "2a", 0.1227, 0.1804, 0.97], ["P", "2a", 0.3767, 0.4466, 0.5386], ["O", "2a", 0.0344, 0.7815, 0.1938], ["O", "2a", 0.0754, 0.6311, 0.9105], ["O", "2a", 0.1806, 0.3193, 0.4403], ["O", "2a", 0.2122, 0.5956, 0.5608], ["O", "2a", 0.2334, 0.0344, 0.8859], ["O", "2a", 0.364, 0.2767, 0.0838], ["O", "2a", 0.3719, 0.9747, 0.54], ["O", "2a", 0.4964, 0.3889, 0.7436]]}}, "notes_on_the_results": {"notes": ["The lowest orders that were compared lie within 1 meV per magnetic atom of each other, so in this method the crystal would order only below about 10 K, if at all, unless other pairs of spins couple more strongly.", "Through its 5 O, Li1 shares edges with 1 Li, 1 Mn and 1 P, and corners with 4 Li (Li–O–Li 87 to 139°), 1 Mn and 3 P. Through its 6 O, Li2 shares edges with 1 Li, 2 Mn and 2 P, and corners with 4 Li (Li–O–Li 102 to 139°) and 2 P. Through its 4 O, Li3 shares an edge with 1 Mn, and corners with 4 Li (Li–O–Li 87 to 125°), 1 Mn and 4 P. Through its 6 O, Mn shares edges with 4 Li, and corners with 2 Li and 6 P. Through its 4 O, P1 shares an edge with 1 Li, and corners with 5 Li and 3 Mn. Through its 4 O, P2 shares edges with 2 Li, and corners with 4 Li and 3 Mn.", "Another structure of this formula, one from the Materials Project in space group P-1, lies 3 meV per atom below the crystal, which counts as a tie, and its volume is about 5% smaller.", "Occupations of the d shells' natural orbitals, out of 1 for each spin, with U = 1.7 eV on Mn: Mn, majority 1.00 × 3, 0.99 × 2 and minority 0.08, 0.07, 0.03, 0.02 × 2.", "The band gap is indirect, from the zone-boundary point k = (0.5, 0.5, −0.5) to Γ. The least direct gap lies at Γ. Here k is in the reciprocal axes of the conventional cell."]}, "run_times": {"relaxation_and_ground_state": ["The learned potential PET-OMat, first guess at the structure, which DFT may not use (30 atoms): 14 s on 4 vCPUs (Intel Xeon).", "r²SCAN+U single point, 16 runs (spin-polarised): from 13 s (60 atoms, 20 k-points, light settings) to 42 s (30 atoms, 144 k-points) on 16 vCPUs (Intel Xeon), summing to 6.0 min.", "r²SCAN+U relaxation (30 atoms, 36 k-points, spin-polarised, 6 steps): 42 s on 16 vCPUs (Intel Xeon).", "r²SCAN+U single point with band energies, 2 runs (30 atoms, 144 k-points, spin-polarised): 69 s (bands at 42 k-points) and 2.6 min (bands at 129 k-points) on 16 vCPUs (Intel Xeon).", "Together these used 2.8 vCPU-hours."]}}